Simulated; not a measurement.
{"fragment": "SiH3SiHSiH3", "formula": "Si3H7", "covered_by": "I*, 10 in the cell, or 6.5 a nm²", "face": "TaSi₂(10-12)", "about": "Part of a network of reactions for the thermal atomic layer deposition of TaSi2 on itself. The slab was cut from the crystal at rev-vdW-DF2's lattice (a = 4.800, c = 6.586 Å), and is 7.6 Å thick, with its lowest 52% of atoms held and Si outermost. In rev-vdW-DF2 it had the lowest surface energy of 24 endings of 6 low-index faces that aren't polar, each in its smallest cell, at chemical potentials midway between those of the film's equilibria with its two neighbouring solids. In rev-vdW-DF2's tests of this slab with Cl, CO and an adatom, a finer k-mesh than the energies' moved an energy of adsorption by up to 0.009 eV (0.6%), a wider cell (where the site was the same) by 0.01 eV (0.7%), and more held layers by 0.06 eV (3.8%), where the percentages are of those energies' mean size.", "method": "Plane-wave PAW DFT in our DFT code. rev-vdW-DF2 made the structures and vibrations, from starts that learned potentials proposed, and r²SCAN+rVV10, optB88-vdW and RPBE are single points on those structures. optB88-vdW is close kin to rev-vdW-DF2, so their agreement shows little. RPBE has no dispersion, so it binds large fragments too weakly, to the slab and to each other. A star marks what is adsorbed. Energies are electronic, with no zero-point energy unless they say so. PET-MAD ran with D3 dispersion. The slab is Ta27Si60, with its lowest 45 atoms held, in a cell of 1.53 nm² by 25 Å, with a dipole correction. Its k-mesh is 2×2 shifted for structures and 3×3 shifted for energies, which are extrapolated from a Gaussian smearing of 0.2 eV. Each energy had a search for lower electronic states. rev-vdW-DF2's also tested for a magnet, and the other methods have spin only where it found one. In a bond or a structure the slab's atoms are marked (s) and the layer's (l), and z is from the slab's highest atom under the layer alone. Atoms count as bonded within 1.22 times the sum of their covalent radii plus 0.1 Å, and hollows of different stacking aren't told apart. Wavenumbers are with the slab held still, so by the reduced mass the stretch of a bond to one of its atoms is too low, by up to about half where that atom is much the lighter. The layer is held still too, so the stretch of a heavy atom's bond to one of its light atoms can be several times too low. The layer's copies are spectators, and whatever the equation names is added to them. Every structure has that same count, which stay whole on the slab but are arranged anew, and its energy is taken against the layer alone, as its own search arranged it, which needn't be the lowest way. What is added can squeeze the spectators into the rest of a small cell, which can cost more than on a wide face at this coverage. Only a metal atom that is added, bare or in a complex, may bond to spectators, and not if one of its ligands is their like. Any other bond to one counts as another species, and so as another step. Whether such a layer would form, or last at a process's temperature, isn't tested here.", "the_layer_alone_in_rev-vdW-DF2": {"copies_by_their_bonds": {"I to 1 Si and 1 Ta": 5, "I to 1 Si": 4, "I to 1 Ta": 1}, "it_rebuilds_the_face": "It moves atoms of the slab by up to about 0.8 Å."}, "known_errors": ["Against 9 binding energies of H, O and small molecules on Ru, Rh and Ir, derived from measurements, the mean absolute error was 0.33 eV (29% of the mean size) in rev-vdW-DF2, 0.49 (43%) in r²SCAN+rVV10, 0.33 (29%) in optB88-vdW and 0.29 (25%) in RPBE. In rev-vdW-DF2, all of them were too strong. RPBE's error is mostly that of NH₃ and two alkanes, which it binds too weakly or not at all. In rev-vdW-DF2, 7 differences between them of over 0.2 eV (0.61 on average) were 25% off, and 100% had the right sign. So rev-vdW-DF2 missed our pass mark (0.2 eV and 25%, with differences under 50% off and 85% right in sign). Trends between faces are barely tested. No measured case had a halogen, a precursor or a large ligand, or was on Mo or a compound.", "That check is of clean faces. Among spectators only two values were checked, water's binding among O on Ru and CO's barrier to burning among O on Rh (with 0.44 of a layer, against the measured 0.5), and the mean absolute error was 0.18 eV (20% of the mean size) in rev-vdW-DF2, 0.33 (37%) in r²SCAN+rVV10, 0.18 (21%) in optB88-vdW and 0.27 (30%) in RPBE. These are too few for a pass.", "A lower arrangement may exist. A fragment that is no step's reactant has seldom had such a start.", "Of 161 random states and tops on covered faces, a search twice as long from another seed found one lower by over 0.1 eV for 29 (18%), by 1.12 eV at most, and only a higher one for 25. It found one for 1 of the 2 that had none.", "In 14 random cases with no spin in the narrower cells, VASP's r²SCAN+rVV10 gave the saddles' heights over their two ends within 0.008 eV of this program's on average (1.0% of their mean size), and 0.04 eV at worst."], "search": "The learned potential PET-MAD relaxed 118 starts, and then 96 changes to the lowest. Some were set aside, as a spectator rose out of contact with the slab (29 starts); it bonded to a spectator (24 starts); two spectators came within bonding distance (21 starts); it broke up (6 starts); one of the slab's atoms left its site (1 start). Another learned potential relaxed the lowest again. DFT relaxed 2 of the proposed structures.", "reaction": "3 SiH4(g) → SiH3SiHSiH3* + 2.5 H2(g)", "its_energy_eV": {"covered": {"rev-vdW-DF2": 0.49, "r²SCAN+rVV10": 0.59, "optB88-vdW": 0.82, "RPBE": 2.36, "range": "1.87 eV, 176% of their mean size (0.33 eV without RPBE)", "signs": "agree"}, "clean": {"rev-vdW-DF2": -1.43, "r²SCAN+rVV10": -1.47, "optB88-vdW": -1.21, "RPBE": -0.2}}, "rise_from_the_clean_face_eV": {"rev-vdW-DF2": 1.92, "r²SCAN+rVV10": 2.06, "optB88-vdW": 2.02, "RPBE": 2.56, "range": "0.64 eV, 30% of their mean size (0.14 eV without RPBE)", "signs": "agree"}, "in_rev-vdW-DF2": {"bonded": "Si to 2 Si and 1 Ta; H to 1 Ta (×2); Si to 1 Si and 1 Ta", "bonded_on_the_clean_face": "Si to 1 Si and 2 Ta; H to 1 Ta; Si to 1 Si and 1 Ta", "bonds_to_the_slab_Å": {"Si5–Si(s)": [2.3, 2.49], "Si5–Ta(s)": [2.74], "H6–Ta(s)": [1.94], "Si7–Si(s)": [2.41], "Si7–Ta(s)": [2.63], "H10–Ta(s)": [1.86]}, "own_bonds_Å": {"Si1–H2": 1.49, "Si1–H3": 1.49, "Si1–H4": 1.5, "Si1–Si5": 2.36, "Si5–H6": 1.64, "Si5–Si7": 2.69, "Si7–H8": 1.49, "Si7–H9": 1.48, "Si7–H10": 1.76}, "bader_charge_e": -0.16, "bader_charges_e": {"Si1": 2.17, "Si5": 0.28, "Si7": 1.59}, "work_function_eV": {"the_layer_alone": 4.92, "with_it": 4.85}, "wavenumbers_cm-1": "80 106 138 156 169 173 248 267 295 405 444 466 512 523 567 597 612 811 833 848 886 903 1247 1356 1568 2136 2157 2166 2178 2183", "to_the_nearest_spectators_Å": ["H9–I(l) 2.94", "Si7–I(l) 3.42", "Si5–I(l) 3.47"], "structure_Å": "Si1 0.00 0.00 3.38; H2 -1.36 0.57 3.59; H3 0.19 -1.25 4.16; H4 1.03 1.01 3.78; Si5 0.46 -0.38 1.09; H6 -0.73 -1.35 0.51; Si7 3.13 -0.48 1.46; H8 3.34 -1.34 2.66; H9 2.62 0.85 1.87; H10 4.81 -0.40 0.94; Ta(s) -0.25 -1.34 -1.37; Si(s) 0.58 1.16 -0.61; Si(s) 2.02 -1.83 -0.19; Ta(s) 4.37 -0.61 -0.85; I(l) 1.73 3.49 0.90; I(l) 4.96 2.15 2.64; I(l) 0.99 -3.68 2.00"}, "doubts": ["Some of these results are doubtful; see the notes after them."], "notes_on_the_results": {"doubts": ["SiH3SiHSiH3*, with the layer, moves an atom of the slab by about 0.85 Å, so it doesn't simply lie on the face as that was cut.", "In rev-vdW-DF2 1 of 5 starts of SiH3SiHSiH3* on the clean face didn't stay as they were. The lowest of those became SiH3SiH* + SiH3*, 0.28 eV below the given state, which may be short-lived."]}, "run_times": ["a search for a fragment's layers with the learned potential PET-MAD (103 atoms): 1,424 s on 16 vCPUs (AMD EPYC).", "anneals by molecular dynamics, and relaxations with a learned potential, and not DFT (97 atoms): 120 s on one shared H100.", "relaxations with a learned potential, and not DFT, 2 runs (97 to 107 atoms): 1 s each on one shared H100.", "rev-vdW-DF2 relaxation of a slab in our DFT code, 7 runs (97 to 107 atoms): 125 to 331 s each on 16 vCPUs (AMD EPYC, Intel Xeon).", "rev-vdW-DF2 single point on a slab in our DFT code, with a search for lower electronic states, 4 runs (97 to 107 atoms): 39 to 442 s each on 16 vCPUs (AMD EPYC).", "a search for a fragment's poses with the learned potential PET-MAD (97 atoms): 691 s on 16 vCPUs (AMD EPYC).", "a search for a fragment's poses among spectators with the learned potential PET-MAD (107 atoms): 763 s on 16 vCPUs (AMD EPYC).", "r²SCAN+rVV10 single point on a slab in our DFT code, with a search for lower electronic states, 2 runs (97 to 107 atoms): 289 to 493 s each on 16 vCPUs (AMD EPYC, Intel Xeon).", "optB88-vdW single point on a slab in our DFT code, with a search for lower electronic states, 2 runs (97 to 107 atoms): 102 to 127 s each on 16 vCPUs (AMD EPYC, Intel Xeon).", "RPBE single point on a slab in our DFT code, with a search for lower electronic states, 2 runs (97 to 107 atoms): 55 to 97 s each on 16 vCPUs (AMD EPYC).", "rev-vdW-DF2 force constants of an adsorbate by finite differences in our DFT code, 2 runs (107 atoms): 531 to 544 s each on 16 vCPUs (AMD EPYC)."]}